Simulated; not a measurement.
{"formula": "Zr3Ni3As4", "space_group": "I-43d", "property": "elastic stiffness", "method": {"name": "r²SCAN, from the stresses under strains of about 1% with the atoms relaxed, at 0 K", "program": "dft", "known_error": "In our tests of r²SCAN on semiconductors and insulators without moments, the bulk modulus was typically 6% from the measured one (167 crystals), and the shear modulus 4%, mostly too high (57)."}, "notes": ["The constants are the independent ones, in Voigt's notation.", "The first three moduli are a polycrystal's, as Hill's means of Reuss's and Voigt's bounds, and they give the sound speeds and the Debye temperature. The hydrostatic bulk modulus is a single crystal's, in the limit of zero pressure. The minimum conductivity is Cahill's estimate of what vibrations alone would carry in the same solid fully disordered, at high temperature, and isn't the crystal's.", "An elastically stable crystal can still have unstable vibrations."], "structure": {"cell": {"a": 8.632}, "sites": [["Zr", "12a", 0.375, 0, 0.25], ["Ni", "12b", 0.875, 0, 0.25], ["As", "16c", 0.0799, 0.0799, 0.0799]], "relaxed_in": "r²SCAN", "starting_structure": "a calculated one from the Open Quantum Materials Database"}, "values": {"bulk_modulus_GPa": 150, "shear_modulus_GPa": 75.1, "young_modulus_GPa": 193, "poisson_ratio": 0.28, "elastically_stable": true, "elastic_constants_GPa": {"C11": 260, "C12": 94.3, "C44": 70.3}, "density_g_per_cm3": 7.74, "hydrostatic_bulk_modulus_GPa": 150, "bulk_modulus_bounds_GPa": [150, 150], "shear_modulus_bounds_GPa": [74.9, 75.4], "universal_anisotropy_index": 0.03, "bulk_over_shear_modulus": 1.99, "young_moduli_along_x_y_z_GPa": [210, 210, 210], "linear_compressibilities_along_x_y_z_per_TPa": [2.23, 2.23, 2.23], "longitudinal_sound_speed_km_per_s": 5.68, "transverse_sound_speed_km_per_s": 3.12, "mean_sound_speed_km_per_s": 3.47, "debye_temperature_K": 410, "minimum_lattice_thermal_conductivity_W_per_m_K": 1.0}, "ground_state": {"method": "r²SCAN", "program": "dft", "energy_above_hull_meV_per_atom": 14, "magnetic_order": "none"}, "notes_on_the_results": {"notes": ["The remaining notes are on the crystal's structure and ground state.", "At its size, the gap in r²SCAN is typically 20 to 40% too narrow, by our tests, and can be under half the real one."]}, "run_times": {"this_property": ["r²SCAN relaxation in a fixed cell for the elastic constants, 3 runs (20 atoms, 6×6×6 k-mesh): from 11 s (1 step) to 56 s (4 steps) on 16 vCPUs (AMD EPYC), summing to 1.9 min."]}}